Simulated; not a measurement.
{"formula": "Fe5Ga3", "space_group": "Cmmm", "property": "magnetic ground state among collinear orders", "method": {"name": "r²SCAN", "program": "dft", "known_error": "On metals of V to Ni other than oxides and halides in our tests, it told rightly whether a magnet has a net moment or is an antiferromagnet in 82 of 96, made strong magnets' net moments 14% too large on average, and gave moments to 13 of 22 that have no magnetic order. Its competing phases and elements may have used one too. Put on one zero, their energies agreed within 0.13 meV per atom in nine of ten, but about one magnetic run in fifty ended in another state."}, "notes": ["The moments are spins alone, and a site's is that within a sphere whose radius is about 0.4 of its atom's shortest bond.", "A label such as Fe1 counts that element's sites, in the structure's order.", "Moments that are too large can reverse the polarisation's sign, as they do in iron.", "r²SCAN puts the magnetic metals Cr, Fe and Co too low in energy beside many of their compounds, so one that has been made can seem unstable, most of all where that element is among its competing phases.", "In our tests r²SCAN made most magnetic metals' net moments too large, a few by over half. A weak moment can be several times too large, and even a large one may not be real."], "caution": "Some of these results are doubtful; see the notes after them.", "values": {"magnetic_order": "ferromagnetic", "kind_of_order_is_decided_in_this_method": true, "net_moment_μB_per_formula_unit": 13.05, "magnetisation_T": 1.5, "site_moments_μB": {"Fe1": 2.76, "Fe2": 2.78, "Fe3": 2.73, "Ga1": -0.06, "Ga2": -0.1}, "spin_polarisation_at_fermi_level_percent": -12, "list_of_orders": [{"order": "parallel spins", "energy_meV_per_magnetic_atom": 0}, {"order": "spins opposed in half of the Fe1–Fe3 pairs at 2.57 Å, none of the Fe2–Fe3 pairs at 2.59 Å and all of the Fe3–Fe3 pairs at 3.80 Å", "energy_meV_per_magnetic_atom": 78}, {"order": "spins opposed in none of the Fe1–Fe3 pairs at 2.57 Å, half of the Fe2–Fe3 pairs at 2.59 Å and none of the Fe3–Fe3 pairs at 3.80 Å", "energy_meV_per_magnetic_atom": 139}, {"order": "spins opposed in all of the Fe1–Fe3 pairs at 2.57 Å, none of the Fe2–Fe3 pairs at 2.59 Å and none of the Fe3–Fe3 pairs at 3.80 Å", "energy_meV_per_magnetic_atom": 184}]}, "structure": {"cell": {"a": 7.571, "b": 7.738, "c": 3.471}, "sites": [["Fe", "2a", 0, 0, 0], ["Fe", "4e", 0.25, 0.25, 0], ["Fe", "4h", 0.2499, 0, 0.5], ["Ga", "2b", 0.5, 0, 0], ["Ga", "4j", 0, 0.2368, 0.5]], "relaxed_in": "r²SCAN", "starting_structure": "a calculated one from the Alexandria database"}, "ground_state": {"method": "r²SCAN", "program": "dft", "energy_above_hull_meV_per_atom": 27}, "notes_on_the_results": {"notes": ["By their coarse meshes of k-points, the list's energies can be several meV off.", "The polarisation is averaged over about 0.1 eV, and is negative since it favours the minority spin.", "This is the lowest state found from 18 collinear starts. The list's distances and energies, per Fe, are from rougher runs with fewer k-points, on the structure relaxed from parallel spins. With the two compared states relaxed and with the full k-points, the best other state lies 74 meV per Fe higher. The list leaves out further states, from +168 up."]}}